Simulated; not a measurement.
{"formula": "Hf4Ti2C3Sb3", "space_group": "C2/c", "property": "plasma frequency and Fermi velocity", "method": {"name": "r²SCAN", "program": "The DFT code and BoltzTraP2 26.3.1", "known_error": "In our tests on 28 metals, its plasma frequencies missed the measured ones by 13% in the median and were mostly too high, most of all in the magnets Fe and FeSn, at 1.7 and 2.6 times the measured."}, "notes": ["BoltzTraP2 interpolated the bands from 2992 irreducible k-points. The sums over the Fermi surface are at 300 K, without spin–orbit coupling. The plasma frequency is Drude's, unscreened. All electrons are taken to have one mean free path λ, which isn't calculated. Correlations that make electrons heavier are left out."], "structure": {"cell": {"a": 10.098, "b": 5.822, "c": 13.944, "beta": 103.96}, "sites": [["Hf", "8f", 0.1126, 0.0842, 0.0878], ["Hf", "8f", 0.2212, 0.0829, 0.4122], ["Ti", "8f", 0.0557, 0.4175, 0.9191], ["C", "4c", 0.25, 0.25, 0], ["C", "8f", 0.0821, 0.2537, 0.5], ["Sb", "4e", 0, 0.9013, 0.25], ["Sb", "8f", 0.159, 0.4246, 0.2499]], "relaxed_in": "r²SCAN", "starting_structure": "a calculated one from the Open Quantum Materials Database"}, "values": {"plasma_frequency_eV": 4.29, "rms_fermi_velocity_1e5_m_per_s": 4.93, "resistivity_times_mean_free_path_1e-16_ohm_m2": 13.7, "lowest_plasma_frequency_eV": 3.17, "highest_plasma_frequency_eV": 4.76, "resistivity_times_mean_free_path_along_best_axis_1e-16_ohm_m2": 11.2, "resistivity_times_mean_free_path_along_worst_axis_1e-16_ohm_m2": 25.3}, "ground_state": {"method": "r²SCAN", "program": "dft", "energy_above_hull_meV_per_atom": 40, "magnetic_order": "none"}, "notes_on_the_results": {"notes": ["The plasma frequency is 4.76 eV at 2° from a, 4.75 along b and 3.17 at 2° from the normal to the ab plane, with a root mean square of 4.29. On their own k-mesh, these sums have 0.48 states per eV and atom at the Fermi level.", "The resistivity times λ is 25.3 × 10⁻¹⁶ Ω m² at 2° from the normal to the ab plane and 11.2 across that direction, with a harmonic mean of 13.7."]}, "run_times": {"this_property": ["r²SCAN single point with band energies, 13 runs (24 atoms, 120 k-points): from 57 s (bands at 57 k-points) to 4.6 min (bands at 512 k-points) on 16 vCPUs, summing to 32 min.", "BoltzTraP2, band interpolation and Boltzmann transport, 5 runs (24 atoms): from 4 s (11 bands, 57 irreducible k-points) to 41 s (12 bands, 2,992 irreducible k-points) on 4 vCPUs (AMD EPYC), summing to 68 s.", "Together these used 8.5 vCPU-hours."]}}